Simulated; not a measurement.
{"formula": "MnGa2TeO8", "space_group": "Cmmm", "property": "surface energy and band edges", "of": {"face": "(0 1 0)", "termination": "2 O, with MnGa2TeO4 at 1.24 Å beneath it as cut"}, "method": {"name": "r²SCAN+U (U = 1.7 eV on Mn) on a slab, with HSE06 for the band edges that are marked so", "program": "dft", "known_error": "Magnets with a gap are untested, and on ten faces of other crystals ionisation energies were on average 0.8 eV too low in r²SCAN and 0.4 eV off in HSE06, and up to 1.7 and 1.1 too low. No slab in those tests had a U."}, "notes": ["The slab was started in the crystal's magnetic order, and no other was tried at the face.", "The band edges are the crystal's own, and leave out the face's states in the gap.", "The moments are sizes, for each element's outermost atoms, however deep those lie. Each is within a sphere whose radius is about 0.4 of its atom's shortest bond, so a change in that bond at the face changes the value by that alone.", "The cut breaks 10.8 Ga–O (2.05 Å) bonds per nm², for the two new faces together.", "With a U, the d or f electrons at a face may have several states, and no other was sought.", "The slab is bare and stoichiometric. A learned potential (PET-OMat) chose its cut and starting positions, from which r²SCAN+U relaxed it, with its middle held. A reconstruction may have been missed.", "The values leave out spin–orbit coupling.", "The remaining notes are on the crystal's structure and ground state.", "In our tests on oxides, the gap in r²SCAN with a U missed measured ones by 0.5 eV on average, and was about as often too wide as too narrow.", "r²SCAN+U can choose the wrong magnetic order, or give one to a crystal that really has none."], "values": {"surface_energy_J_per_m2": 0.53, "ionisation_energy_eV": 7.9, "electron_affinity_eV": 6.19, "ionisation_energy_hse06_eV": 8.8, "electron_affinity_hse06_eV": 5.83, "gap_at_face_eV": 1.46, "empty_surface_states_below_conduction_bottom_eV": 0.24, "tensile_surface_stress_averaged_over_directions_N_per_m": 1.7, "outer_atoms_move_out_from_slab_middle_A": {"O": 0.03}, "moment_within_spheres_of_topmost_atoms_μB": {"Mn": 2.65}, "their_moment_within_spheres_in_the_crystal_μB": {"Mn": 2.61}}, "structure": {"cell": {"a": 6.274, "b": 6.585, "c": 5.929}, "sites": [["Mn", "2a", 0, 0, 0], ["Ga", "4l", 0, 0.5, 0.2403], ["Te", "2d", 0, 0, 0.5], ["O", "4g", 0.2985, 0, 0], ["O", "4h", 0.3054, 0, 0.5], ["O", "8n", 0, 0.1883, 0.2505]], "relaxed_in": "r²SCAN+U (U = 1.7 eV on Mn)", "starting_structure": "a calculated one from the Alexandria database", "slab": {"atoms": 144, "thickness_A": 19.8, "surface_cell": {"a": 8.63, "b": 8.63, "gamma": 86.8}}}, "ground_state": {"method": "r²SCAN+U", "program": "dft", "energy_above_hull_meV_per_atom": 32, "magnetic_order": "antiferromagnetic"}, "run_times": {"this_property": ["The learned potential PET-OMat, first guess at the structure, which DFT may not use (24 atoms): 11 s on 4 vCPUs (AMD EPYC).", "The learned potential PET-OMat, screening and relaxations of candidate slabs, 2 runs: 4.4 min (at most 96 atoms, 7 faces) and 7.5 min (at most 200 atoms, 6 faces) on 16 vCPUs (AMD EPYC).", "r²SCAN+U relaxation in a fixed cell, 2 runs (4 k-points, spin-polarised, cell with vacuum): 1.7 min (96 atoms, 7 steps) and 2.3 min (144 atoms, 6 steps) on 16 vCPUs (Intel Xeon).", "r²SCAN+U single point, 4 runs (spin-polarised): from 11 s (24 atoms, 72 k-points) to 1.9 min (144 atoms, 9 k-points, cell with vacuum) on 16 vCPUs (Intel Xeon), summing to 4.1 min.", "r²SCAN+U single point with band energies (144 atoms, 9 k-points, bands at 13 k-points, spin-polarised, cell with vacuum): 7.8 min on 16 vCPUs (Intel Xeon).", "r²SCAN+U single point with band energies (24 atoms, 36 k-points, bands at 1 k-point, spin-polarised): 30 s on 4 vCPUs (Intel Xeon).", "HSE06 single point with band energies (24 atoms, 36 k-points, bands at 4 k-points, spin-polarised): 67 s on 16 vCPUs (Intel Xeon).", "HSE06 single point (96 atoms, 4 k-points, spin-polarised, cell with vacuum): 9.1 min on 16 vCPUs (Intel Xeon).", "Together these used 10 vCPU-hours."]}}